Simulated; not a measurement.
{"formula": "Pd3Be", "space_group": "Cmcm", "property": "surface energy and work function", "of": {"face": "(0 2 1)", "termination": "Pd, with Pd at 0.18 Å and Be at 0.29 Å beneath it as cut"}, "method": {"name": "r²SCAN on a slab", "program": "dft", "known_error": "In our r²SCAN tests, work functions were 0.2 eV too low on average and up to 0.7 (37 faces of 16 crystals), and five elements' mean surface energies within 21% of measurement; compounds' are untested."}, "notes": ["The surface stress is rough: in our test on one face of a metal, it went from 0.8 to 1.9 N/m with the mesh and the thickness.", "The cut breaks 34.8 Pd–Pd (2.76 to 2.88 Å) and 15.5 Pd–Be (2.28 Å) bonds per nm², for the two new faces together.", "The slab is bare and stoichiometric. A learned potential (PET-OMat) chose its cut and starting positions, from which r²SCAN relaxed it. A reconstruction may have been missed, and no other thickness was tried."], "values": {"surface_energy_J_per_m2": 1.79, "work_function_eV": 4.86, "tensile_surface_stress_averaged_over_directions_N_per_m": 3.2, "outer_atoms_move_out_from_slab_middle_A": {"Pd": -0.04}}, "structure": {"cell": {"a": 2.871, "b": 9.532, "c": 7.64}, "sites": [["Pd", "4c", 0, 0.069, 0.25], ["Pd", "8f", 0, 0.3638, 0.0615], ["Be", "4c", 0, 0.7554, 0.25]], "relaxed_in": "r²SCAN", "starting_structure": "a calculated one from the Materials Project", "slab": {"atoms": 24, "thickness_A": 12.1, "surface_cell": {"a": 2.87, "b": 9.12, "gamma": 80.9}}}, "ground_state": {"method": "r²SCAN", "program": "dft", "energy_above_hull_meV_per_atom": 5, "magnetic_order": "none"}, "notes_on_the_results": {"notes": ["Another cut of this face gives 1.69 J/m².", "The remaining notes are on the crystal's structure and ground state.", "The crystal lies 5 meV per atom above another structure of this formula, one from our own calculations in space group P4/mmm."]}, "run_times": {"this_property": ["The learned potential PET-OMat, first guess at the structure, which DFT may not use (8 atoms): 8 s on 4 vCPUs (AMD EPYC).", "The learned potential PET-OMat, screening and relaxations of candidate slabs, 3 runs (at most 112 atoms): from 25 s (1 face) to 3.0 min (13 faces) on 16 vCPUs (AMD EPYC), summing to 4.0 min.", "r²SCAN relaxation in a fixed cell, 4 runs (cell with vacuum): from 26 s (24 atoms, 65 k-points, 5 steps) to 73 s (24 atoms, 52 k-points, 4 steps) on 16 vCPUs (Intel Xeon), summing to 2.6 min.", "r²SCAN single point, 7 runs: from 21 s (8 atoms, 1,881 k-points) to 83 s (24 atoms, 114 k-points, cell with vacuum) on 16 vCPUs (Intel Xeon), summing to 5.5 min.", "Together these used 3.2 vCPU-hours.", "These runs were for 4 cuts of its faces together."]}}